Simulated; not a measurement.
{"property": "how strain changes a hop's barrier", "host": "rock-salt TaC", "formula": "TaC", "defect": "an interstitial O", "symbol": "O_i", "method": "Plane-wave PAW DFT, in a supercell of 128 sites with 4×4×4 k-points, Methfessel–Paxton smearing of 0.2 eV and the defect's own symmetry, at 0 K and without vibrations, dispersion or spin–orbit coupling. The starts are the lowest form and the highest saddle of the lowest path for long-range travel that a search with elastic bands had found in r²SCAN, without strain and with an older build. PBEsol relaxed the atoms to 0.005 eV/Å without strain, and to 0.01 at each strain of the series. The saddle, to twice those forces, came from a minimum-mode search on 2×2×2 k-points that tested its curvature and order once but not its ends, and was mostly followed by relaxations across that mode and our own Newton steps along it. r²SCAN and RPBE each moved the atoms again, without strain. Each method has its own lattice and elastic constants, and its cutoff's middle is 510 eV in PBEsol, 570 eV in r²SCAN and 510 eV in RPBE. Each relaxed cell was searched for lower electronic states of that symmetry. A strained one starts from the unstrained structure and magnetic order, so another form may come lower under strain. Dipoles come from the stress less the perfect supercell's, averaged over the defect's own symmetry.", "known_error": "This kind missed its check against measurements. The main methods missed five measured migration volumes, all small and four of them in metals, by 93% of their mean size on average, and one in its sign. PBEsol came within 15% on average of ten activation volumes of diffusion in Cu, Ag, Au and Al, but those are mostly the vacancy's formation. Five interstitials' anisotropies at rest in bcc metals came within 4% on average, though four were measured only as one range. No compound or saddle's anisotropy was checked. The k-mesh suits the barrier and the migration volume, in which its error mostly cancels, but is coarse for each state's own relaxation volume and dipole. ", "definitions": "Strain and stress are positive in tension. The conventional cell's a lies along x and its b in the plane of x and y, and tensors are listed as xx, yy, zz, yz, xz and xy. The elastic dipole is minus the formation energy's slope in the strain, with the atoms' chemical potentials fixed. The relaxation volume is that energy's slope in the pressure, where 1 Å³ is 6.24 meV/GPa. It's the crystal's change of volume at a fixed number of sites. An atom's listed neighbours are only its nearest, and may leave out bonds that are over about a tenth longer. The barrier is the saddle's energy over the lowest form's, which needn't lie beside it, and leaves out the defect's formation. The migration dipole is the saddle's less the mean over the lowest form's orientations, and a positive migration volume means that pressure raises the barrier. Under biaxial strain the crystal is a film on the named plane with a free face, and under uniaxial stress a bar along the named direction with free sides, both by linear elasticity.", "notes": [], "host_crystal": {"space_group": "Fm-3m", "a_b_c_Å": {"PBEsol": [4.439, 4.439, 4.439], "r²SCAN": [4.462, 4.462, 4.462], "RPBE": [4.495, 4.495, 4.495]}, "volume_per_atom_Å3": {"PBEsol": 10.93, "r²SCAN": 11.1, "RPBE": 11.35}, "bulk_modulus_GPa": {"PBEsol": 342, "r²SCAN": 336, "RPBE": 310}, "elastic_constants_in_PBEsol_GPa": {"C11": 774, "C12": 125, "C44": 185}}, "lowest_form": {"structure_in_PBEsol": {"point_group_within_0.04_Å": "3m", "in_words": "One O lies between the sites, with 1 C at 1.36 Å and 3 Ta at 2.04 Å. The host's other largest moves are C by 0.37 Å.", "nearest_atoms_Å": ["O 0.00 0.00 0.00", "C 0.78 -0.78 -0.78", "Ta 0.62 1.84 -0.62", "Ta -1.84 -0.62 -0.62", "Ta 0.62 -0.62 1.84"]}, "Bader_charges_and_volumes_in_PBEsol": "O -1.28 e and 7.4 Å³; the perfect host's C -1.86 e and 10.9 Å³; the perfect host's Ta +1.86 e and 10.9 Å³", "elastic_dipole_eV": {"PBEsol": [22.5, 22.5, 22.5, 1.8, -1.8, -1.8], "r²SCAN": [23.2, 23.2, 23.2, 2.6, -2.6, -2.6], "RPBE": [22.4, 22.4, 22.4, 2.3, -2.3, -2.3]}, "relaxation_volume_Å3": {"PBEsol": 10.6, "r²SCAN": 11.0, "RPBE": 11.6}}, "saddle": {"structure_in_PBEsol": {"point_group_within_0.04_Å": "3m", "in_words": "One O lies between the sites, with 1 C at 1.75 Å and 3 Ta at 1.99 Å.", "nearest_atoms_Å": ["O 0.00 0.00 0.00", "C -1.01 -1.01 -1.01", "Ta -0.94 1.49 -0.94", "Ta -0.94 -0.94 1.49", "Ta 1.49 -0.94 -0.94"]}, "Bader_charges_and_volumes_in_PBEsol": "O -1.11 e and 6.9 Å³", "elastic_dipole_eV": {"PBEsol": [21.0, 21.0, 21.0, -1.2, -1.2, -1.2], "r²SCAN": [21.8, 21.8, 21.8, -0.7, -0.7, -0.7], "RPBE": [21.1, 21.1, 21.1, -0.7, -0.7, -0.7]}, "relaxation_volume_Å3": {"PBEsol": 9.8, "r²SCAN": 10.4, "RPBE": 10.9}}, "hop": {"largest_moves_between_its_ends": "O by (-0.6, -0.6, -0.6) Å", "barrier_eV": {"PBEsol": 0.87, "r²SCAN": 0.93, "RPBE": 0.88}, "migration_dipole_eV": {"PBEsol": [-1.5, -1.5, -1.5, -1.2, -1.2, -1.2], "r²SCAN": [-1.3, -1.3, -1.3, -0.7, -0.7, -0.7], "RPBE": [-1.4, -1.4, -1.4, -0.7, -0.7, -0.7]}, "migration_volume_Å3": {"PBEsol": -0.7, "r²SCAN": -0.6, "RPBE": -0.7}, "slopes_of_the_barrier": {"meV_per_%_of_biaxial_strain": {"(0 0 1)": {"PBEsol": 25, "r²SCAN": 22, "RPBE": 22}}, "meV_per_%_of_strain_under_uniaxial_stress": {"[1 0 0]": {"PBEsol": 11, "r²SCAN": 9, "RPBE": 9}}}, "classical_rates_with_an_assumed_prefactor_of_1e13_per_s": {"at_400_°C": {"log10_of_hops_per_s": {"PBEsol": 6.5, "r²SCAN": 6.1, "RPBE": 6.4}, "factor_at_1_GPa_of_pressure": {"PBEsol": 1.1, "r²SCAN": 1.1, "RPBE": 1.1}, "range_of_the_methods_in_decades": 0.4}}}, "agreement_of_the_methods": "Each of the defect's volumes and slopes has 3 methods. Of the 5 that aren't close to zero, they agree on every sign, and their range is a median 10% of the largest size.", "series_in_PBEsol": {"hydrostatic_pressure": {"volume_change_%": [-1.5, 0.0, 1.5], "pressure_GPa": [5.29, 0.0, -4.95], "lowest_form": {"mean_distance_from_O_to_its_1_nearest_C_Å": [1.354, 1.358, 1.363]}, "saddle": {"mean_distance_from_O_to_its_1_nearest_C_Å": [1.735, 1.749, 1.763]}, "barrier_eV": [0.849, 0.872, 0.894]}, "biaxial_strain_on_(0 0 1)": {"strain_%": [-2.0, -1.0, 0.0, 1.0, 2.0], "stress_GPa": [-19.4, -9.12, 0.0, 8.07, 15.19], "volume_change_per_unit_strain": 1.68, "lowest_form": {"mean_distance_from_O_to_its_1_nearest_C_Å": [1.349, 1.353, 1.358, 1.363, 1.371]}, "saddle": {"mean_distance_from_O_to_its_1_nearest_C_Å": [1.732, 1.737, 1.749, 1.768, 1.795]}, "barrier_eV": [0.902, 0.874, 0.872, 0.923, 0.987]}, "uniaxial_stress_along_[1 0 0]": {"strain_%": [-1.0, 0.0, 1.0], "stress_GPa": [-7.79, 0.0, 7.01], "volume_change_per_unit_strain": 0.72, "lowest_form": {"mean_distance_from_O_to_its_1_nearest_C_Å": [1.356, 1.358, 1.36]}, "saddle": {"mean_distance_from_O_to_its_1_nearest_C_Å": [1.745, 1.749, 1.758]}, "barrier_eV": [0.884, 0.872, 0.901]}}, "run_times": ["PBEsol relaxation and search for lower states of the perfect supercell, in the DFT code (128 atoms): 199 s on 32 vCPUs (Intel Xeon).", "PBEsol relaxation and search for lower states, in the DFT code (129 atoms): 916 s on 32 vCPUs (Intel Xeon).", "PBEsol relaxations and searches for lower states under strain of the perfect supercell, in the DFT code, 3 runs (128 atoms): 380 to 1,568 s each on 32 vCPUs (AMD EPYC, Intel Xeon).", "PBEsol relaxations and searches for lower states under strain, in the DFT code, 3 runs (129 atoms): 1,307 to 6,662 s each on 32 vCPUs (AMD EPYC, Intel Xeon).", "PBEsol relaxations and searches for lower states under strain, in the DFT code, in which at least one calculation stopped for want of memory (129 atoms): 2,872 s on 32 vCPUs (AMD EPYC).", "PBEsol saddle search, in the DFT code (129 atoms): 818 s on 32 vCPUs (AMD EPYC).", "PBEsol saddle search and search for lower states, in the DFT code (129 atoms): 2,378 s on 32 vCPUs (Intel Xeon).", "PBEsol saddle searches and searches for lower states under strain, in the DFT code, 3 runs (129 atoms): 2,126 to 6,861 s each on 32 vCPUs (AMD EPYC, Intel Xeon).", "PBEsol saddle searches and searches for lower states under strain, in the DFT code, in which at least one calculation stopped for want of memory, 2 runs (129 atoms): 2,354 to 2,978 s each on 32 vCPUs (AMD EPYC, Intel Xeon).", "r²SCAN relaxation and search for lower states of the perfect supercell, in the DFT code (128 atoms): 325 s on 32 vCPUs (Intel Xeon).", "r²SCAN relaxation and search for lower states, in the DFT code (129 atoms): 1,835 s on 32 vCPUs (AMD EPYC).", "r²SCAN saddle search and search for lower states, in the DFT code (129 atoms): 2,826 s on 32 vCPUs (Intel Xeon).", "RPBE relaxation and search for lower states of the perfect supercell, in the DFT code (128 atoms): 131 s on 32 vCPUs (AMD EPYC).", "RPBE relaxation and search for lower states, in the DFT code (129 atoms): 1,259 s on 32 vCPUs (Intel Xeon).", "RPBE saddle search and search for lower states, in the DFT code (129 atoms): 1,173 s on 32 vCPUs (Intel Xeon)."]}